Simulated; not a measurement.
{"formula": "Sr2SnSeS3", "space_group": "Ama2", "property": "spin–orbit splittings at the band edges", "method": {"name": "r²SCAN with spin–orbit coupling", "program": "dft", "known_error": "In our tests on 11 semiconductors with no atom heavier than tellurium, r²SCAN's split-off energies were typically 5% under the measured ones (in Carrier and Wei, arXiv:cond-mat/0403409), while its gaps are usually too narrow, and its spin splittings have had only one test against measurement (Sakano et al., arXiv:1205.3005)."}, "notes": ["The bands, and so the gap, were made self-consistent with spin–orbit coupling, with no atom moved.", "Coordinates of k are in the reciprocal axes of the conventional cell.", "The remaining notes are on the crystal's structure and ground state.", "The gap in r²SCAN+rVV10 is typically 20 to 30% too narrow, by our tests."], "values": {"r²SCAN_gap_without_the_coupling_eV": 2.65, "r²SCAN_gap_with_the_coupling_eV": 2.65, "valence_top_at": "zone-boundary point k = (0, 1, 0)", "conduction_bottom_at": "Γ", "valence_spin_splitting_meV": 0, "valence_spin_splitting_coefficient_α_eV_Å": "under 0.05", "conduction_spin_splitting_meV": 0, "conduction_spin_splitting_coefficient_α_eV_Å": "under 0.05"}, "structure": {"cell": {"a": 9.982, "b": 10.459, "c": 7.426}, "sites": [["Sr", "4a", 0, 0, 0], ["Sr", "4b", 0.25, 0.1976, 0.4287], ["Sn", "4b", 0.25, 0.2711, 0.9441], ["Se", "4b", 0.25, 0.0567, 0.7784], ["S", "4b", 0.25, 0.4383, 0.7232], ["S", "8c", 0.0549, 0.2684, 0.1337]], "relaxed_in": "r²SCAN+rVV10", "starting_structure": "a calculated one, made by putting other elements into a structure from the Materials Project or the Crystallography Open Database and relaxing it with the learned potential PET-OMat"}, "ground_state": {"method": "r²SCAN+rVV10", "program": "dft", "energy_above_hull_meV_per_atom": 42, "magnetic_order": "none"}, "notes_on_the_results": {"notes": ["Without the coupling, neither edge is a threefold level that lies clear of the other bands, so no split-off energy is given.", "Spins at the valence edge: the band's two branches lie within 1 meV of each other. Near the zone-boundary point k = (0, 1, 0) they have no splitting that is linear in k, or one with a coefficient under 0.05 eV Å. The fit gives about 0.046, which is too small to be resolved here.", "Spins at the conduction edge: the band's two branches lie within 1 meV of each other. Near Γ they have no splitting that is linear in k, or one with a coefficient under 0.05 eV Å. The fit gives about 0.046, which is too small to be resolved here."]}, "run_times": {"this_property": ["r²SCAN single point, 2 runs (14 atoms): 14 s (32 k-points) and 28 s (96 k-points) on 4 vCPUs (AMD EPYC).", "r²SCAN single point with band energies (14 atoms, 32 k-points, bands at 54 k-points): 18 s on 16 vCPUs (AMD EPYC).", "r²SCAN single point with band energies (14 atoms, 32 k-points, bands at 18 k-points): 25 s on 4 vCPUs (AMD EPYC).", "r²SCAN+SOC single point with band energies (14 atoms, 32 k-points, with a search for the band edges over many further k-points): 82 s on 16 vCPUs (AMD EPYC).", "Together these used 31 vCPU-minutes."]}}